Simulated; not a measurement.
{"step": "SiCl2I2* → SiClI2* + Cl*", "face": "CoSi₂(111)", "about": "Part of a network of reactions for the thermal atomic layer deposition of CoSi2 on itself. The slab was cut from the crystal at rev-vdW-DF2's lattice (a = 5.349 Å), and is 10.7 Å thick, with its lowest 50% of atoms held and Si outermost. In rev-vdW-DF2 it had the lowest surface energy of 18 endings of 9 low-index faces that aren't polar, each in its smallest cell, at chemical potentials midway between those of the film's equilibria with its two neighbouring solids. In rev-vdW-DF2's tests of this slab with Cl, CO and an adatom, a finer k-mesh than the energies' moved an energy of adsorption by up to 0.02 eV (1.6%), a wider cell (where the site was the same) by 0.01 eV (1.2%), and more held layers by 0.09 eV (7.5%), where the percentages are of those energies' mean size.", "method": "Plane-wave PAW DFT in our DFT code. rev-vdW-DF2 made the structures and vibrations, from starts that learned potentials proposed, and r²SCAN+rVV10, optB88-vdW and RPBE are single points on those structures. optB88-vdW is close kin to rev-vdW-DF2, so their agreement shows little, and RPBE has no dispersion, so it binds large fragments too weakly. A star marks what is adsorbed. Each fragment is alone in its cell on a clean face, where a film that grows is crowded and rough. Energies are electronic, with no zero-point energy unless they say so. The slab is Co36Si72, with its lowest 54 atoms held, in a cell of 1.12 nm² by 30 Å, with a dipole correction. Its k-mesh is 2×2 shifted for structures and 3×3 shifted for energies, which are extrapolated from a Gaussian smearing of 0.2 eV. Each energy had a search for lower electronic states. rev-vdW-DF2's also tested for a magnet, and the other methods have spin only where it found one. Wavenumbers are with the slab held still, so by the reduced mass the stretch of a bond to one of its atoms is too low, by up to about half where that atom is much the lighter. Reactants and products are each at their lowest found, and apart, from runs that aren't among those timed here. For a metal complex that any cycle doses, a whole silane, H2, O2, O3 and N2O, that is only among the forms in which it lands from the gas. Free molecules and solids were relaxed in rev-vdW-DF2 too, in cells and meshes of their own, and each method has one cutoff for them and the slab. Atoms count as bonded within 1.22 times the sum of their covalent radii plus 0.1 Å, and hollows of different stacking aren't told apart.", "search": "The learned potential PET-MAD began 36 scans and 80 guesses with the bonds half made, and refined the lowest, which it also tried at 24 other places. Another learned potential climbed from 32 copies of the lowest tops. DFT tried 4 of the lowest paths, and a lower one may exist. Moves between sites and conformers are taken to be faster than the step. One calculator jumped between all these structures, which is the likely cause of any warning on its trajectory's energy.", "known_errors": ["Against 15 barriers of small molecules on Ru, Rh, Ir and NiAl, derived from measurements (three are those of functionals that match molecular beams, one of them RPBE), the mean absolute error was 0.41 eV (46% of the mean size) in rev-vdW-DF2, 0.50 (55%) in r²SCAN+rVV10, 0.35 (39%) in optB88-vdW and 0.16 (18%) in RPBE. On average rev-vdW-DF2 put the 7 from the gas 0.56 eV (77%) too low, the 5 splittings on the surface 0.29 eV (31%) too low and the 3 recombinations 0.28 eV (22%) too high. In rev-vdW-DF2, 29 differences between them of over 0.2 eV (0.87 on average) were 58% off, and 86% had the right sign. So rev-vdW-DF2 missed our pass mark (0.2 eV and 25%, with differences under 50% off and 85% right in sign). RPBE met it. Trends between faces are barely tested. No measured case had a halogen, a precursor or a large ligand, or was on Mo or a silicide.", "A random 162 steps were searched again on PET-MAD alone, about three times as hard and from another seed. In rev-vdW-DF2 its top was over 0.1 eV lower (about 14% of a typical barrier) in 24, and that much higher in 11. Only 10 of the lower ones were converged saddles that lead to the products, and those were at most 0.5 eV lower.", "As a test of the program alone, VASP made r²SCAN+rVV10 single points on the same structures for 1099 steps of smaller fragments without spin. Its barriers differed from our DFT code's by a mean 0.004 eV (0.6% of their mean size), and by at most 0.03."], "outcome": "The top is a saddle that was converged on DFT's forces, with a negative curvature along its mode. DFT relaxations from its two sides gave the structures before and after it. Those could stop at 0.05 eV/Å, so either may be a shelf and no true minimum.", "top_above_the_reactants_eV": {"rev-vdW-DF2": 0.93, "r²SCAN+rVV10": 1.17, "optB88-vdW": 0.98, "RPBE": 1.22, "range": "0.29 eV, 27% of their mean size (0.24 eV without RPBE)"}, "top_above_the_free_molecule_eV": {"rev-vdW-DF2": 0.36, "r²SCAN+rVV10": 0.59, "optB88-vdW": 0.27, "RPBE": 1.51, "range": "1.24 eV, 182% of their mean size (0.32 eV without RPBE)", "signs": "agree"}, "reaction_energy_eV": {"rev-vdW-DF2": -0.97, "r²SCAN+rVV10": -1.17, "optB88-vdW": -0.8, "RPBE": -0.49, "range": "0.68 eV, 79% of their mean size (0.37 eV without RPBE)", "signs": "agree"}, "rates": {"about": "By transition-state theory, at kT/h over the highest in free energy of the top and the two sides, with no tunnelling, diffusion or count of equivalent paths. Where two fragments meet, a constant is per site, and is to be multiplied by both coverages. The adsorbate's atoms vibrate harmonically on a rigid slab, with imaginary modes and those under 50 cm⁻¹ raised to that, which understates the entropy of what is loosely bound.", "°C": [200, 300, 400], "forward": {"rev-vdW-DF2_zero_point_change_to_the_top_eV": -0.05, "rev-vdW-DF2_prefactor_over_the_top_at_300_°C_per_s": "1.9e+13", "log10_rate_constant_per_s": {"rev-vdW-DF2": [3.8, 5.5, 6.7], "r²SCAN+rVV10": [1.2, 3.4, 4.9], "optB88-vdW": [3.3, 5.1, 6.4], "RPBE": [0.7, 2.9, 4.5], "range": [3.1, 2.6, 2.2], "range_without_RPBE": [2.6, 2.1, 1.8]}}, "backward": {"rev-vdW-DF2_zero_point_change_to_the_top_eV": -0.03, "rev-vdW-DF2_prefactor_over_the_top_at_300_°C_per_s": "3.3e+13", "log10_rate_constant_per_s": {"rev-vdW-DF2": [-6.5, -3.0, -0.5], "r²SCAN+rVV10": [-11.1, -6.8, -3.7], "optB88-vdW": [-5.1, -1.8, 0.5], "RPBE": [-4.5, -1.3, 0.9], "range": [6.6, 5.5, 4.6], "range_without_RPBE": [6.0, 5.0, 4.2]}}, "from_the_gas": {"about": "Of an ideal gas that is trapped at every collision, and then either leaves or takes this step, on 15 sites a nm².", "collisions_per_site_and_s_at_10_Pa": [4300.0, 3900.0, 3600.0], "log10_chance_per_collision": {"rev-vdW-DF2": [-8.1, -7.2, -6.6], "r²SCAN+rVV10": [-10.5, -9.2, -8.3], "optB88-vdW": [-7.2, -6.5, -6.0], "RPBE": [-20.4, -17.4, -15.2], "range": [13.2, 10.9, 9.2], "range_without_RPBE": [3.3, 2.7, 2.3]}}}, "in_rev-vdW-DF2": {"apart": {"SiCl2I2*": "no bond to the slab", "Cl*": "Cl to 1 Co and 1 Si", "SiClI2*": "Si to 1 Co and 2 Si"}, "along_the_path": {"before": {"eV_against_the_top_on_the_structures_mesh": -0.93, "parting_Cl1–Si2_Å": 2.05, "bonded": "no bond to the slab"}, "top": {"eV_against_the_top_on_the_structures_mesh": 0.0, "parting_Cl1–Si2_Å": 2.61, "bonded": "Cl to 1 Si; I to 1 Si"}, "after": {"eV_against_the_top_on_the_structures_mesh": -1.47, "parting_Cl1–Si2_Å": 3.46, "bonded": "Cl to 1 Co and 1 Si; Si to 1 Si"}}, "at_the_top": {"bonds_to_the_slab_Å": {"Cl1–Si(s)": [2.28], "I5–Si(s)": [2.91]}, "own_bonds_Å": {"Cl1–Si2": 2.61, "Si2–Cl3": 2.09, "Si2–I4": 2.54, "Si2–I5": 2.62}, "bader_charge_e": -0.55, "bader_charges_e": {"Cl1": -0.59, "Si2": 1.35, "Cl3": -0.7, "I4": -0.34, "I5": -0.28}, "work_function_eV": {"clean": 5.15, "with_it": 5.14}, "largest_move_of_a_slab_atom_Å": 0.09, "wavenumbers_cm-1": "117i 16 17 22 29 45 47 69 81 99 123 174 249 303 484", "structure_Å": "Cl1 0.00 0.00 1.98; Si2 -1.16 1.59 3.70; Cl3 -1.27 1.46 5.79; I4 -0.25 3.87 3.07; I5 -3.63 1.59 2.84; Si(s) 0.32 1.05 -0.02; Si(s) -3.43 1.03 0.00"}}, "notes": ["SiCl2I2* is taken as it lands from the gas, with no full bond from its Si to the slab. A form with one may be much lower, and may be the one in which it lands on another face.", "In RPBE the reactant lies above the free molecule at this structure, so that method's rates here mean little."], "run_times": ["a search for a fragment's poses with the learned potential PET-MAD (113 atoms): 546 s on 16 vCPUs (AMD EPYC).", "a search for a step's saddles with the learned potential PET-MAD (113 atoms): 5,158 s on 16 vCPUs (AMD EPYC).", "rev-vdW-DF2 search for a saddle and its ends in our DFT code, with the learned potential PET-MAD choosing the steps, 2 runs (113 atoms): 655 to 2,511 s each on 16 vCPUs (AMD EPYC, Intel Xeon).", "rev-vdW-DF2 relaxation of a slab in our DFT code (108 atoms): 32 s on 16 vCPUs (AMD EPYC).", "rev-vdW-DF2 single point on a slab in our DFT code, with a search for lower electronic states, 3 runs (108 to 113 atoms): 27 to 555 s each on 16 vCPUs (AMD EPYC, Intel Xeon).", "r²SCAN+rVV10 single point on a slab in our DFT code, with a search for lower electronic states, 2 runs (108 to 113 atoms): 159 to 623 s each on 16 vCPUs (AMD EPYC, Intel Xeon).", "optB88-vdW single point on a slab in our DFT code, with a search for lower electronic states, 2 runs (108 to 113 atoms): 43 to 90 s each on 16 vCPUs (AMD EPYC, Intel Xeon).", "RPBE single point on a slab in our DFT code, with a search for lower electronic states, 2 runs (108 to 113 atoms): 38 to 43 s each on 16 vCPUs (AMD EPYC).", "searches for saddles and their ends with a learned potential, and not DFT (113 atoms): 27 s on one shared H100.", "rev-vdW-DF2 force constants of an adsorbate by finite differences in our DFT code (113 atoms): 700 s on 16 vCPUs (Intel Xeon)."]}